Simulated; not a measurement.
{"formula": "Ni2PdTiO6", "space_group": "R3", "property": "band gap", "method": {"name": "HSE06, without phonons or spin–orbit coupling", "program": "dft", "known_error": "In our tests on 44 magnetic insulators of 3d metals, HSE06 missed the measured gap, mostly an edge of absorption, by 0.7 eV on average, and was usually too wide."}, "notes": ["The least direct gap is taken within one spin.", "HSE06's band edges were sought on its k-mesh, at points where the ground state's bands lie at or near their edges, and where its own levels pointed to a narrower gap. So a place that symmetry doesn't fix is usually taken from those bands, and is only rough.", "Coordinates of k are in the reciprocal axes of the conventional cell.", "The remaining notes are on the crystal's structure and ground state.", "r²SCAN+U can choose the wrong magnetic order, or give one to a crystal that really has none."], "values": {"band_gap_eV": 2.13, "gap_type": "between opposite spins", "valence_top_at": "near k = (0.36, 0.28, 0.49)", "conduction_bottom_at": "near k = (0, 0.25, 0.5)", "least_direct_gap_eV": 2.3, "least_direct_gap_at": "zone-boundary point k = (0, 0.5, 1)", "sizes_of_the_largest_moments_within_atomic_spheres_μB": {"Ni": 1.69}}, "structure": {"cell": {"a": 5.054, "c": 13.764}, "sites": [["Ni", "3a", 0, 0, 0], ["Ni", "3a", 0, 0, 0.4931], ["Pd", "3a", 0, 0, 0.6936], ["Ti", "3a", 0, 0, 0.2019], ["O", "9b", 0.0315, 0.6852, 0.2658], ["O", "9b", 0.037, 0.3549, 0.7672]], "relaxed_in": "r²SCAN+U (U = 2.4 eV on Ni and 1.4 eV on Ti)", "starting_structure": "a calculated one from the Alexandria database"}, "ground_state": {"method": "r²SCAN+U", "program": "dft", "energy_above_hull_meV_per_atom": 53, "band_gap_eV": 1.17, "magnetic_order": "ferrimagnetic"}, "notes_on_the_results": {"notes": ["The valence top is in the spin of the positive moments, and the conduction bottom in the other.", "The remaining notes are on the crystal's structure and ground state.", "Its opposed Ni moments are equal, as in an antiferromagnet, and it counts as ferrimagnetic only because no symmetry relates their sites."]}, "run_times": {"this_property": ["HSE06 single point with band energies (10 atoms, 4×4×4 k-mesh, bands at 3 k-points, spin-polarised): 35 s on 16 vCPUs (AMD EPYC)."]}}